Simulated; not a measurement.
{"formula": "Na2Cd(SO4)2", "space_group": "C2/c", "property": "refractive index and optical absorption", "method": {"name": "r²SCAN by independent particles, moved to HSE06's gap, without excitons, local fields, phonons or spin–orbit coupling", "program": "dft", "known_error": "In our tests on 54 crystals with direct gaps over 1.2 eV, it missed the refractive index measured below the gap by 3% on average, while Abbe numbers were about a quarter too high, and absorption near the edge was often only half the measured."}, "notes": ["The remaining notes are on the crystal's structure and ground state.", "The gap in r²SCAN is typically 20 to 30% too narrow, by our tests."], "structure": {"cell": {"a": 10.005, "b": 8.211, "c": 8.606, "beta": 113.86}, "sites": [["Na", "8f", 0.1379, 0.0551, 0.436], ["Cd", "4e", 0, 0.5657, 0.25], ["S", "8f", 0.1895, 0.2866, 0.1883], ["O", "8f", 0.1157, 0.1283, 0.1336], ["O", "8f", 0.1363, 0.4106, 0.0524], ["O", "8f", 0.1497, 0.2288, 0.7527], ["O", "8f", 0.1587, 0.3461, 0.3348]], "relaxed_in": "r²SCAN", "starting_structure": "a measured one from the Crystallography Open Database"}, "values": {"refractive_index_at_long_wavelengths": 1.6, "electronic_permittivity": 2.56, "refractive_index_at_589_nm": 1.61, "refractive_index_at_589_nm_by_polarisation": {"at 3° from c": 1.6, "nearly perpendicular to the bc plane": 1.62, "along b": 1.62}, "birefringence_at_long_wavelengths": 0.019, "birefringence_at_589_nm": 0.02, "abbe_number": 75, "onset_of_direct_absorption_at_1_per_μm_eV": 6.72, "onset_above_band_gap_eV": 0.72, "onset_of_direct_absorption_at_10_per_μm_eV": 7.61, "direct_absorption_at_589_nm_per_μm": 0, "efficiency_of_an_ideal_solar_cell_0.5_μm_thick_by_direct_absorption_percent": 0.0}, "ground_state": {"method": "r²SCAN", "program": "dft", "energy_above_hull_meV_per_atom": 0, "magnetic_order": "none"}, "notes_on_the_results": {"notes": ["Every transition is moved up by 1.22 eV, which makes the least direct gap 6.24 eV, as in HSE06. The band gap in HSE06 is 6.00 eV, and without phonons nothing is absorbed between the two.", "The transition across r²SCAN's least direct gap, at Γ, is weak: its Kane energy 2|p|²/m is 0.05 eV, as a mean over polarisations. That is summed over the 2 transitions within about 0.03 eV of the lowest. The first transition at that point whose mean Kane energy is 1 eV or more lies 1.60 eV higher.", "Direct absorption that is under 1 per μm, but can still matter in a thick piece, begins at the least direct gap of 6.24 eV.", "Some polarisation reaches 1 per μm at 6.62 eV, and at 7.02 eV all of them do, a spread of 0.40 eV. The first polarisation lies at 10° from a and the last along b, 90° apart.", "Up to 13 eV, the mean ε₂, smoothed, has a peak of 3.4 at 11.4 eV.", "The onsets share the error of HSE06's gap. In our tests on crystals other than halides to which it gave 4 to 6 eV, HSE06 missed 14 measured band gaps by 0.4 eV on average, nearly always too narrow, and 28 edges of absorption by as much, either way."]}, "run_times": {"this_property": ["HSE06 single point with band energies (26 atoms, 18 k-points, bands at 5 k-points): 29 s on 16 vCPUs (AMD EPYC).", "r²SCAN single point with independent-particle optics, 2 runs (26 atoms, 60 k-points): 29 s (1 k-point for the optics, 47 empty bands) and 9.7 min (73 empty bands) on 4 vCPUs (AMD EPYC).", "Together these used 48 vCPU-minutes."]}}